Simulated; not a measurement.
{"formula": "La5Cu2Ge", "space_group": "I4/mcm", "property": "plasma frequency and Fermi velocity", "method": {"name": "r²SCAN", "program": "The DFT code and BoltzTraP2 26.3.1", "known_error": "In our tests on 28 metals, its plasma frequencies missed the measured ones by 13% in the median and were mostly too high, most of all in the magnets Fe and FeSn, at 1.7 and 2.6 times the measured."}, "notes": ["BoltzTraP2 interpolated the bands from 834 irreducible k-points. The sums over the Fermi surface are at 300 K, without spin–orbit coupling. The plasma frequency is Drude's, unscreened. All electrons are taken to have one mean free path λ, which isn't calculated. Correlations that make electrons heavier are left out.", "These are the figures of the magnetic order that is given, and can change much with that order."], "caution": "The crystal's structure or ground state is in some doubt; see the notes after the results.", "values": {"plasma_frequency_eV": 2.26, "rms_fermi_velocity_1e5_m_per_s": 2.34, "resistivity_times_mean_free_path_1e-16_ohm_m2": 24.4, "lowest_plasma_frequency_eV": 2.18, "highest_plasma_frequency_eV": 2.3, "resistivity_times_mean_free_path_along_best_axis_1e-16_ohm_m2": 24.0, "resistivity_times_mean_free_path_along_worst_axis_1e-16_ohm_m2": 25.2, "spin_polarisation_of_current_percent": 7}, "structure": {"cell": {"a": 8.25, "c": 13.03}, "sites": [["La", "4c", 0, 0, 0], ["La", "16l", 0.1624, 0.6624, 0.1471], ["Cu", "8h", 0.3786, 0.8786, 0], ["Ge", "4a", 0, 0, 0.25]], "relaxed_in": "r²SCAN", "starting_structure": "a calculated one from the Alexandria database"}, "ground_state": {"method": "r²SCAN", "program": "dft", "energy_above_hull_meV_per_atom": 45, "magnetic_order": "ferromagnetic", "kind_of_order_is_decided_in_this_method": false}, "notes_on_the_results": {"notes": ["The plasma frequency is 2.30 eV in the ab plane and 2.18 along c, with a root mean square of 2.26.", "The resistivity times λ is 24.0 × 10⁻¹⁶ Ω m² in the ab plane and 25.2 along c, with a harmonic mean of 24.4.", "The mean plasma frequency is 1.65 eV for the majority spin and 1.55 eV for the minority spin, which add in squares. In these sums the two spins have 0.51 and 0.49 states per eV and atom, with root-mean-square velocities of 2.39 and 2.28 × 10⁵ m/s. With one relaxation time, the current's spin polarisation is 7%, in favour of the majority spin.", "The remaining notes are on the crystal's structure and ground state.", "The magnetic order is undecided, since the lowest states are too close to rank with confidence. DFT often gives a metal weak moments that the real one lacks, so this one's may not be real."]}, "run_times": {"this_property": ["r²SCAN single point with band energies, 10 runs (16 atoms, 200 k-points, spin-polarised): from 83 s (bands at 59 k-points) to 6.5 min (bands at 320 k-points) on 16 vCPUs (Intel Xeon), summing to 39 min.", "BoltzTraP2, band interpolation and Boltzmann transport, 5 runs (16 atoms): from 4 s (25 bands, 126 irreducible k-points) to 14 s (25 bands, 834 irreducible k-points) on 4 vCPUs (AMD EPYC), summing to 36 s.", "Together these used 10 vCPU-hours."]}}